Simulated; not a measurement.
{"formula": "CrTe", "space_group": "P6_3/mmc", "property": "orbital make-up of the electronic states", "method": {"name": "r²SCAN, with Löwdin's projections of the states", "program": "our DFT code", "known_error": "In our tests on 61 crystals, our DFT code and VASP agreed within 0.05 eV on a centre and 1 point on a share nine times in ten, but another choice of orbitals often changes a share by 10 to 60% of itself, and typically moves a centre by 0.1 eV, or by 0.3 for an early metal's d and 0.7 for a metal's p."}, "notes": ["Our DFT code projects the states on free atoms' orbitals, made orthogonal by Löwdin's method, and our own script averages over energy, so counts and shares are approximate.", "A shell's centre is the mean energy of the middle 80% of its filled states, over all its element's atoms, and its marks are the means around their 10% and 90% points. Its count includes its share of the bonds, so a formally empty shell has one too.", "Energies are from the Fermi level, and states are counted down to −17 eV. A shell may have gaps between its marks, so its centre is a mean and needn't be a level. Weight in a distant band can pull a mark far out, and the centre too.", "Densities of states are of both spins, and are converged to about 5%, except beside narrow peaks and in dips. Those at the Fermi level are averaged over about 0.1 eV, so beside a steep edge they take in its tail.", "The rest of the states lies in shells that aren't named, such as most elements' outer s, or in no orbital, as between the atoms. Most metals' empty p shells aren't projected on, so their neighbours' counts and shares take in part of that weight.", "These states are calculated without spin–orbit coupling, which would split Te 5p.", "The remaining notes are on the crystal's structure and ground state.", "r²SCAN can give a metal moments that are too large, or that the real one lacks, and can choose the wrong order.", "r²SCAN's large moments on Cr made several metals' volumes over 5% too large in our tests.", "r²SCAN puts the magnetic metals Cr, Fe and Co too low in energy beside many of their compounds, so this crystal's energy above the hull may be too high."], "structure": {"cell": {"a": 4.127, "c": 6.44}, "sites": [["Cr", "2a", 0, 0, 0], ["Te", "2c", "1/3", "2/3", 0.25]], "relaxed_in": "r²SCAN", "starting_structure": "a calculated one from the Materials Project"}, "values": {"filled_shells": {"Cr 3d": {"electrons_per_atom": 4.9, "centre_eV": -2.22, "lower_mark_eV": -4.2, "upper_mark_eV": -0.9}, "Te 5s": {"electrons_per_atom": 1.8, "centre_eV": -12.09, "lower_mark_eV": -12.8, "upper_mark_eV": -9.1}, "Te 5p": {"electrons_per_atom": 4.6, "centre_eV": -3.82, "lower_mark_eV": -5.6, "upper_mark_eV": -1.8}}, "states_at_the_fermi_level_per_eV_per_atom": 0.38, "mean_states_per_eV_per_atom_in_ranges_from_the_fermi_level": {"−1.5 to 0 eV": 0.49, "−0.3 to 0 eV": 0.32, "0 to 0.3 eV": 0.44, "0 to 1.5 eV": 0.46}, "shares_at_the_fermi_level_percent": {"Cr 3d": 51, "Te 5p": 36, "Te 5s": 5, "the rest": 8}, "states_at_the_fermi_level_per_eV_per_atom_of_its_element": {"Cr 3d": 0.39, "Te 5s": 0.038, "Te 5p": 0.27}}, "ground_state": {"method": "r²SCAN", "program": "our DFT code", "energy_above_hull_meV_per_atom": 29, "magnetic_order": "ferromagnetic"}, "notes_on_the_results": {"notes": ["Within 1.5 eV of the Fermi level the density of states, per eV and atom and averaged over about 0.1 eV, is highest (0.87) at the lower end of that range. Within 1.5 eV of the Fermi level it is lowest (0.28) at −0.10 eV.", "The remaining notes are on the crystal's structure and ground state.", "The crystal's relaxation began in space group Pnma with 8 atoms in the primitive cell, and ended within 0.03 Å of the higher symmetry of space group P6_3/mmc."]}, "run_times": {"this_property": ["Our DFT code, r²SCAN single point with density of states (8 atoms, 270 k-points, 1,440-point k-mesh for the density of states, spin-polarised): 35 s on 16 vCPUs (AMD EPYC)."]}}